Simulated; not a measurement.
{"formula": "La2PdO4", "space_group": "P4/ncc", "property": "orbital make-up of the electronic states", "method": {"name": "r²SCAN, with Löwdin's projections of the states", "program": "our DFT code", "known_error": "In our tests on 61 crystals, our DFT code and VASP agreed within 0.05 eV on a centre and 1 point on a share nine times in ten, but another choice of orbitals often changes a share by 10 to 60% of itself, and typically moves a centre by 0.1 eV, or by 0.3 for an early metal's d and 0.7 for a metal's p."}, "notes": ["Our DFT code projects the states on free atoms' orbitals, made orthogonal by Löwdin's method, and our own script averages over energy, so counts and shares are approximate.", "A shell's centre is the mean energy of the middle 80% of its filled states, over all its element's atoms, and its marks are the means around their 10% and 90% points. Its count includes its share of the bonds, so a formally empty shell has one too.", "What a shell has below the lowest energy that is counted, as in the 2s bands of N, O and F, is left out, so its count can be short.", "Energies are from the valence-band top, and states are counted down to −12 eV. A shell may have gaps between its marks, so its centre is a mean and needn't be a level. Weight in a distant band can pull a mark far out, and the centre too.", "The shares of the highest filled and the lowest empty state are means over any states that are degenerate with them. Those within 0.3 eV can differ, since a flatter band nearby can outweigh that state.", "The rest of the states lies in shells that aren't named, such as most elements' outer s, or in no orbital, as between the atoms. Most metals' empty p shells aren't projected on, so their neighbours' counts and shares take in part of that weight.", "The d shell of La is wide enough to take in part of the neighbours' states, so its weight in the filled states can be too high.", "The f shell of La is empty in the free atom, so its count is mixed in from other states, and its weight in the filled states depends much on the projection.", "r²SCAN puts the empty f levels of La too low, so their share of the lowest empty states can be too high.", "The remaining notes are on the crystal's structure and ground state.", "In our tests on compounds of Rh, Ir, Pd, Pt or Au with oxygen or a halogen, the gap in r²SCAN was typically 30 to 50% narrower than HSE06's, which may itself be too wide."], "caution": "The crystal's structure or ground state is in some doubt; see the notes after the results.", "values": {"filled_shells": {"La 5d": {"electrons_per_atom": 1.2, "centre_eV": -3.13, "lower_mark_eV": -4.6, "upper_mark_eV": -1.1}, "La 4f": {"electrons_per_atom": 0.2, "centre_eV": -2.05, "lower_mark_eV": -3.8, "upper_mark_eV": -0.5}, "Pd 4d": {"electrons_per_atom": 8.6, "centre_eV": -2.19, "lower_mark_eV": -4.6, "upper_mark_eV": -0.4}, "O 2p": {"electrons_per_atom": 4.8, "centre_eV": -2.73, "lower_mark_eV": -4.5, "upper_mark_eV": -0.8}}, "shares_within_0.3_eV_of_the_valence_band_top_percent": {"Pd 4d": 57, "O 2p": 33, "La 5d": 3, "La 4f": 2, "the rest": 5}, "shares_within_0.3_eV_of_the_conduction_band_bottom_percent": {"Pd 4d": 45, "O 2p": 34, "La 5d": 9, "La 4f": 3, "the rest": 8}, "shares_of_the_highest_filled_state_percent": {"Pd 4d": 76, "O 2p": 15, "La 4f": 2, "La 5d": 1, "the rest": 7}, "shares_of_the_lowest_empty_state_percent": {"Pd 4d": 44, "O 2p": 30, "La 5d": 15, "La 4f": 3, "the rest": 8}}, "structure": {"origin_choice": 2, "cell": {"a": 8.177, "c": 6.742}, "sites": [["La", "8f", 0.0708, 0.9292, 0.25], ["Pd", "4c", 0.25, 0.25, 0.062], ["O", "16g", 0.0091, 0.1796, 0.0735]], "relaxed_in": "r²SCAN", "starting_structure": "a calculated one from the Open Quantum Materials Database"}, "ground_state": {"method": "r²SCAN", "program": "our DFT code", "energy_above_hull_meV_per_atom": 38, "magnetic_order": "none"}, "notes_on_the_results": {"notes": ["The remaining notes are on the crystal's structure and ground state.", "Another structure of this formula, one from Alexandria in space group Cmce, lies 13 meV per atom below the crystal."]}, "run_times": {"this_property": ["Our DFT code, r²SCAN single point with density of states (28 atoms, 36 k-points, 441-point k-mesh for the density of states): 56 s on 16 vCPUs (Intel Xeon)."]}}